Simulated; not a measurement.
{"formula": "EuCu3Fe4O12", "space_group": "Im-3", "property": "electric field gradients and quadrupole couplings", "method": {"name": "r²SCAN+U (U = 3 eV on Cu and 2.5 eV on Fe)", "program": "dft", "known_error": "In our tests on 74 crystals, none a known magnet or with a U, 83 quadrupole couplings lay typically 10% from the measured ones, but small ones can be far off, and in four salts with nearly degenerate d orbitals Fe's Mössbauer splittings were mostly 1.6 to 3 times too large."}, "notes": ["The gradients are for atoms at rest. Vzz is the tensor's principal value of largest size. A coupling is the size of eQVzz/h, for the isotope's tabulated quadrupole moment Q (Stone, IAEA, INDC(NDS)-0833, 2021).", "Spin–orbit coupling is left out, which can move the gradients at and beside Eu. In our tests it moved some heavy elements' by next to nothing, and Bi's in Bi₂Se₃ by over half.", "The remaining notes are on the crystal's structure and ground state.", "The measured crystal that matches it was made under high pressure, and may be only metastable at normal pressure.", "r²SCAN puts Eu's filled 4f levels too high, which narrows the gap of a compound of divalent Eu or closes it, and its volume can be 5% too small. It also binds trivalent Eu too weakly, by about 0.6 eV for each Eu atom beyond its usual error, in our test against measurement.", "Beside the open 4f shell of trivalent Ce, Eu or Yb, the gap in r²SCAN+U usually opens at the 4f levels, and was 4 to 8 times too narrow in our tests on five oxides.", "r²SCAN+U can choose the wrong magnetic order, or give one to a crystal that really has none."], "caution": "Some of these results are doubtful; see the notes after them.", "structure": {"cell": {"a": 7.389}, "sites": [["Eu", "2a", 0, 0, 0], ["Cu", "6b", 0, 0.5, 0.5], ["Fe", "8c", 0.25, 0.25, 0.25], ["O", "24g", 0, 0.1664, 0.31]], "relaxed_in": "r²SCAN+U (U = 3 eV on Cu and 2.5 eV on Fe)", "starting_structure": "a measured one from the Crystallography Open Database"}, "values": {"sites": {"Eu": {"Vzz_1e21_V_per_m2": null}, "Cu": {"Vzz_1e21_V_per_m2": -13.2, "asymmetry": 0.27, "Vzz_axis": "along ⟨100⟩", "isotope": "63Cu", "quadrupole_coupling_size_MHz": 70.2, "highest_NQR_line_MHz": 35.5}, "Fe": {"Vzz_1e21_V_per_m2": -0.77, "asymmetry": 0.91}, "O": {"Vzz_1e21_V_per_m2": -8.44, "asymmetry": 1.0, "isotope": "17O", "quadrupole_coupling_size_MHz": 5.22, "highest_NQR_line_MHz": 1.38}}}, "ground_state": {"method": "r²SCAN+U", "program": "dft", "energy_above_hull_meV_per_atom": 32, "magnetic_order": "antiferromagnetic", "kind_of_order_is_decided_in_this_method": false}, "notes_on_the_results": {"notes": ["In 10²¹ V/m², Vzz comes out as −5.49 (asymmetry 0.00) at Eu. That isn't given as a value, since the f shell isn't half full, and this calculation can't be relied on for which of its orbitals are filled.", "By Löwdin's projections, Cu's d orbitals hold 9.22 electrons, and dxy + dx²−y² − (dxz + dyz)/2 − dz² is −0.68, with z along the axis of Vzz. These counts move charge from anions to cations, so they compare only between sites with like neighbours, and to about 0.03 electron. A positive imbalance makes Vzz more positive, but uneven p orbitals, which aren't counted, often outweigh it.", "The gradients are those of the magnetic state, whose order, uneven filling of the orbitals or slight distortion can give a site a gradient or an asymmetry that the structure's symmetry forbids. Where it makes a site's atoms differ, the largest is given. Vzz runs from −0.77 to −0.29 at Fe and from −8.44 to +8.41 at O. An NQR line leaves out the hyperfine field of that order, which would split it.", "Where the asymmetry is near 1, Vzz's sign and axis say little.", "The remaining notes are on the crystal's structure and ground state.", "Its Eu has a moment of about 6 μB, which marks it as trivalent, or nearly so. The real trivalent ion has no moment in its ground state, since its orbital moment, which is left out here, cancels its spin. r²SCAN+U also puts its one empty majority-spin 4f level at or just above the Fermi level, which closes any real gap or makes it far too narrow.", "The magnetic order is undecided, since the states that were compared may fill their orbitals differently.", "A distortion to a lower symmetry shifts atoms by up to 0.02 Å, which is averaged out in the structure that is given.", "The electrons with a U may settle in several states, and this is the lowest that a search found in this cell."]}, "run_times": {"this_property": ["r²SCAN+U single point with electric field gradients (40 atoms, 108 k-points, spin-polarised): 1.8 min on 16 vCPUs (AMD EPYC).", "r²SCAN+U single point (40 atoms, 108 k-points, spin-polarised): 3.4 min on 16 vCPUs (AMD EPYC).", "Together these used 84 vCPU-minutes."]}}